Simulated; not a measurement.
{"fragment": "BF3", "formula": "BF3", "face": "Mo(110)", "about": "Part of a network of reactions for the thermal atomic layer deposition of Mo on itself. The slab was cut from the crystal at rev-vdW-DF2's lattice (a = 3.149 Å), and is 6.7 Å thick, with its lowest 50% of atoms held. In rev-vdW-DF2's tests of this slab with Cl, CO and an adatom, a finer k-mesh than the energies' moved an energy of adsorption by up to 0.03 eV (1.5%), a wider cell (where the site was the same) by 0.02 eV (0.8%), and more held layers by 0.02 eV (0.9%), where the percentages are of those energies' mean size. ", "method": "Plane-wave PAW DFT. rev-vdW-DF2 made the structures and vibrations, from starts that learned potentials proposed, and r²SCAN+rVV10, optB88-vdW and RPBE are single points on those structures. optB88-vdW is close kin to rev-vdW-DF2, so their agreement shows little, and RPBE has no dispersion, so it binds large fragments too weakly. A star marks what is adsorbed. Each fragment is alone in its cell on a clean face, where a film that grows is crowded and rough. Energies are electronic, with no zero-point energy unless they say so. The slab is Mo64, with its lowest 32 atoms held, in a cell of 1.12 nm² by 25 Å, with a dipole correction. Its k-mesh is 2×2 shifted for structures and 3×3 for energies, which are extrapolated from a Gaussian smearing of 0.2 eV. Each energy had a search for lower electronic states. rev-vdW-DF2's also tested for a magnet, and the other methods have spin only where it found one. Free molecules and solids were relaxed in rev-vdW-DF2 too, in cells and meshes of their own, and each method has one cutoff for them and the slab. Atoms count as bonded within 1.22 times the sum of their covalent radii plus 0.1 Å, and hollows of different stacking aren't told apart. Wavenumbers are with the slab held still, so by the reduced mass the stretch of a bond to one of its atoms is too low, by up to about half where that atom is much the lighter.", "search": "The learned potential PET-MAD relaxed 112 starts, which were made by docking it at random sites. It then tried 64 changes to the lowest. Another learned potential relaxed 144 more starts. DFT relaxed 4 of the proposed structures.", "known_errors": ["Against 9 binding energies of H, O and small molecules on Ru, Rh and Ir, derived from measurements, the mean absolute error was 0.33 eV (29% of the mean size) in rev-vdW-DF2, 0.49 (43%) in r²SCAN+rVV10, 0.33 (29%) in optB88-vdW and 0.29 (25%) in RPBE. In rev-vdW-DF2, all of them were too strong. RPBE's error is mostly that of NH₃ and two alkanes, which it binds too weakly or not at all. In rev-vdW-DF2, 7 differences between them of over 0.2 eV (0.61 on average) were 25% off, and 100% had the right sign. So rev-vdW-DF2 missed our pass mark (0.2 eV and 25%, with differences under 50% off and 85% right in sign). Trends between faces are barely tested. No measured case had a halogen, a precursor or a large ligand, or was on Mo or a compound.", "A random 75 early fragments were searched again, about three times as hard and from another seed. In rev-vdW-DF2 that found a state over 0.1 eV lower (3% of a mean formation energy) in 6 of them, by at most 0.8 eV. The larger ones among them had had about 50 to 65 starts on PET-MAD, where later ones have 112."], "adsorption_energy_eV": {"reaction": "BF3(g) → BF3*", "rev-vdW-DF2": -0.65, "r²SCAN+rVV10": -0.89, "optB88-vdW": -0.66, "RPBE": 0.05, "range": "0.94 eV, 167% of their mean size (0.24 eV without RPBE)", "signs": "differ, but only by RPBE's"}, "formation_energy_eV": {"reaction": "3 HF(g) + BH3(g) → BF3* + 3 H2(g)", "rev-vdW-DF2": -4.8, "r²SCAN+rVV10": -5.18, "optB88-vdW": -4.89, "RPBE": -3.74, "range": "1.44 eV, 31% of their mean size (0.38 eV without RPBE)", "signs": "agree"}, "desorption": {"about": "Whole, by detailed balance with an ideal gas, assuming that every collision sticks with no barrier, on 15 sites a nm². It may react sooner. The adsorbate's atoms vibrate harmonically on a rigid slab, with imaginary modes and those under 50 cm⁻¹ raised to that, which understates the entropy of what is loosely bound.", "°C": [200, 300, 400], "rev-vdW-DF2_zero_point_change_on_adsorbing_eV": -0.02, "free_energy_of_adsorption_at_10_Pa_eV": {"rev-vdW-DF2": [0.54, 0.78, 1.02], "r²SCAN+rVV10": [0.3, 0.54, 0.78], "optB88-vdW": [0.52, 0.76, 1.0]}, "log10_rate_constant_per_s": {"rev-vdW-DF2": [9.7, 10.8, 11.5], "r²SCAN+rVV10": [7.1, 8.7, 9.7], "optB88-vdW": [9.5, 10.7, 11.4], "range": [2.6, 2.1, 1.8]}, "unbound_at_this_structure_or_too_weakly_bound_for_a_rate_in": ["RPBE"]}, "in_rev-vdW-DF2": {"bonded": "F to 1 Mo (×3); B to 3 Mo", "bonds_to_the_slab_Å": {"F1–Mo(s)": [2.49], "B2–Mo(s)": [2.47, 2.6, 2.6], "F3–Mo(s)": [2.35], "F4–Mo(s)": [2.35]}, "own_bonds_Å": {"F1–B2": 1.4, "B2–F3": 1.42, "B2–F4": 1.42}, "bader_charge_e": -0.82, "bader_charges_e": {"F1": -0.83, "B2": 1.68, "F3": -0.83, "F4": -0.83}, "work_function_eV": {"clean": 4.84, "with_it": 5.02}, "d_band_centre_of_the_bonded_atoms_when_clean_eV": -0.21, "largest_move_of_a_slab_atom_Å": 0.07, "wavenumbers_cm-1": "85 98 107 143 184 207 380 384 573 758 951 1022", "poses_and_their_eV_above_it_on_the_structures_mesh": [["F to 1 Mo (×3); B to 3 Mo", 0.0], ["no bond to the slab", 0.45]], "structure_Å": "F1 0.00 0.00 2.50; B2 1.06 -0.75 1.98; F3 0.97 -2.12 2.37; F4 2.32 -0.21 2.38; Mo(s) -0.15 0.11 0.02; Mo(s) 2.59 0.11 0.07; Mo(s) 0.76 -2.48 0.07"}, "run_times": ["a search for a fragment's poses with the learned potential PET-MAD (68 atoms): 255 s on 16 vCPUs (Intel Xeon).", "relaxations with a learned potential, and not DFT (68 atoms): 13 s on one shared H100.", "rev-vdW-DF2 relaxation of a slab, 5 runs (64 to 68 atoms): 29 to 119 s each on 16 vCPUs (AMD EPYC).", "rev-vdW-DF2 single point on a slab, with a search for lower electronic states, 3 runs (64 to 68 atoms): 20 to 569 s each on 16 vCPUs (AMD EPYC, Intel Xeon).", "r²SCAN+rVV10 single point on a slab, with a search for lower electronic states, 2 runs (64 to 68 atoms): 125 to 166 s each on 16 vCPUs (AMD EPYC).", "optB88-vdW single point on a slab, with a search for lower electronic states, 2 runs (64 to 68 atoms): 41 to 43 s each on 16 vCPUs (AMD EPYC).", "RPBE single point on a slab, with a search for lower electronic states, 2 runs (64 to 68 atoms): 39 to 45 s each on 16 vCPUs (AMD EPYC).", "rev-vdW-DF2 force constants of an adsorbate by finite differences in the DFT code (68 atoms): 317 s on 16 vCPUs (AMD EPYC)."]}